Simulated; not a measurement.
{"formula": "PdPtS2", "space_group": "Pmmm", "property": "Seebeck coefficient against doping and temperature", "of": {"carriers": "electrons"}, "method": {"name": "Boltzmann equation at a constant relaxation time, on HSE06's bands with spin–orbit coupling, as our own script fitted them to its levels and r²SCAN's", "program": "The DFT code and BoltzTraP2 26.3.1", "known_error": "In our tests on 16 doped crystals with gaps under 1 eV in r²SCAN, it missed 66 measured coefficients by 20 μV/K in the median, and nine in ten by under 70."}, "notes": ["BoltzTraP2 interpolated the bands from 590 k-points that symmetry leaves distinct, and misses further points near the edges by about 1 meV.", "Each mass is that of one parabolic band with as many electrons and the same conductivity or Seebeck coefficient. Those are of the electrons alone, and count the undoped crystal's own among them.", "The values without an axis are for grains of all orientations side by side.", "While one sign of carrier conducts, the coefficient depends on how the relaxation time changes with energy, and not on its length. The second set of values has scattering in proportion to the density of states, which in doped crystals missed measurements by more, nearly always falling short, and sometimes had the wrong sign.", "Doping only moves the Fermi level in the static crystal's bands, which is crude at 10²¹ per cm³. Phonon drag and polarons are left out, and whether the crystal can be so doped or so heated isn't calculated.", "The remaining notes are on the crystal's structure and ground state.", "The ground state's two gaps alone don't show whether spin–orbit coupling has inverted the bands."], "caution": "Some of these results are doubtful; see the notes after them.", "structure": {"cell": {"a": 3.497, "b": 3.496, "c": 6.142}, "sites": [["Pd", "1a", 0, 0, 0], ["Pt", "1h", 0.5, 0.5, 0.5], ["S", "2s", 0.5, 0, 0.2523]], "relaxed_in": "r²SCAN", "starting_structure": "a calculated one from the Open Quantum Materials Database"}, "values": {"net_doping_per_cm3": [1e+18, 1e+19, 1e+20, 1e+21], "seebeck_coefficient_microvolt_per_K": {"300 K": [-421, -233, -105, -35], "600 K": [-551, -356, -186, -68], "900 K": [-543, -428, -244, -98]}, "seebeck_coefficient_with_scattering_by_density_of_states_microvolt_per_K": {"300 K": [-348, -158, -23, -18], "600 K": [-451, -256, -93, -35], "900 K": [-496, -328, -151, -51]}, "seebeck_coefficient_by_axis_microvolt_per_K": {"a": {"300 K": [-423, -235, -105, -37], "600 K": [-553, -358, -188, -73], "900 K": [-516, -432, -248, -105]}, "b": {"300 K": [-427, -241, -117, -35], "600 K": [-565, -370, -198, -69], "900 K": [-571, -440, -253, -99]}, "c": {"300 K": [-418, -230, -101, -33], "600 K": [-545, -350, -180, -64], "900 K": [-547, -421, -237, -94]}}, "conductivity_over_relaxation_time_1e18_per_ohm_m_s": {"300 K": [0.09, 0.88, 7.0, 48], "600 K": [0.071, 0.7, 6.3, 47], "900 K": [0.069, 0.6, 5.7, 46]}, "conductivity_over_relaxation_time_by_axis_1e18_per_ohm_m_s": {"a": {"300 K": [0.076, 0.75, 6.0, 43], "600 K": [0.061, 0.6, 5.4, 42], "900 K": [0.061, 0.52, 4.9, 42]}, "b": {"300 K": [0.047, 0.46, 4.0, 32], "600 K": [0.04, 0.4, 3.7, 31], "900 K": [0.041, 0.36, 3.5, 30]}, "c": {"300 K": [0.15, 1.4, 11, 69], "600 K": [0.11, 1.1, 9.7, 68], "900 K": [0.11, 0.92, 8.6, 66]}}, "undoped_seebeck_coefficient_microvolt_per_K": {"600 K": -214, "900 K": -138}, "undoped_seebeck_coefficient_with_scattering_by_density_of_states_microvolt_per_K": {"600 K": -576, "900 K": -415}, "undoped_seebeck_coefficient_by_axis_microvolt_per_K": {"a": {"600 K": -95, "900 K": -1}, "b": {"600 K": -290, "900 K": -242}, "c": {"600 K": -260, "900 K": -193}}, "undoped_conductivity_over_relaxation_time_1e18_per_ohm_m_s": {"600 K": 0.00064, "900 K": 0.031}, "undoped_conductivity_over_relaxation_time_by_axis_1e18_per_ohm_m_s": {"a": {"600 K": 0.00059, "900 K": 0.031}, "b": {"600 K": 0.00035, "900 K": 0.017}, "c": {"600 K": 0.00098, "900 K": 0.045}}, "undoped_carriers_of_each_sign_per_cm3": {"600 K": 5600000000000000.0, "900 K": 3.2e+17}, "fermi_level_above_the_conduction_band_bottom_eV": {"300 K": [-0.06, 0.01, 0.11, 0.34], "600 K": [-0.19, -0.07, 0.07, 0.33], "900 K": [-0.35, -0.17, 0.02, 0.32]}, "conductivity_mass_in_electron_masses": {"300 K": [0.31, 0.32, 0.4, 0.59], "600 K": [0.4, 0.4, 0.45, 0.6], "900 K": [0.47, 0.47, 0.5, 0.61]}, "seebeck_mass_in_electron_masses": {"300 K": [0.57, 0.59, 0.83, 1.2], "600 K": [0.78, 0.8, 0.91, 1.2], "900 K": [0.93, 0.94, 1.0, 1.2]}, "highest_power_factor_over_relaxation_time_1e10_W_per_m_K2_s": {"300 K": 8.1, "600 K": 25, "900 K": 46}, "doping_at_that_power_factor_per_cm3": {"300 K": 2e+20, "600 K": 3e+20, "900 K": 6e+20}, "seebeck_coefficient_at_that_power_factor_microvolt_per_K": {"300 K": -85, "600 K": -118, "900 K": -129}, "with_a_coefficient_of_at_least_100_microvolt_per_K": {"highest_power_factor_over_relaxation_time_1e10_W_per_m_K2_s": {"300 K": 7.9}, "doping_at_that_power_factor_per_cm3": {"300 K": 1e+20}, "seebeck_coefficient_at_that_power_factor_microvolt_per_K": {"300 K": -101}}, "gap_of_these_bands_eV": 0.96}, "ground_state": {"method": "r²SCAN", "program": "dft", "energy_above_hull_meV_per_atom": 3, "magnetic_order": "none"}, "notes_on_the_results": {"notes": ["The bands are r²SCAN's, corrected by a fit to HSE06's own levels at 75 k-points. Near the edges the fit misses a point that is left out of it by about 4 meV, on average.", "The bands have a gap of 0.96 eV, against a gap of 0.16 eV in r²SCAN with spin–orbit coupling.", "Within 0.3 eV of their bottom, the conduction bands have minima at a point near k = (0.26, 0, 0.5) (2 valleys) and at the zone-boundary point k = (0.5, 0.5, 0) (one valley, 0.09 eV higher). Here k is in the reciprocal axes of the conventional cell. Valleys with a barrier of under 15 meV between them count as one.", "The undoped crystal's own electrons and holes change the coefficient by 10 μV/K or more up to 10¹⁸ per cm³ at 900 K, and the second set's often at heavier doping and lower temperature too. Those values hang on the gap, and on giving electrons and holes the same relaxation time.", "The undoped values hang on the gap, and the coefficient above all on the assumption that electrons and holes have the same relaxation time. At 600 K they hold only for a perfect crystal, since a real one's defects can outnumber so few carriers. At 300 K the gap is too wide for the sums to give them.", "The highest power factor is sought among the dopings of 10¹⁷ to 10²¹ per cm³ that give the coefficient the carriers' own sign, and leave the Fermi level within 0.5 eV of the gap. At 300 K its coefficient is under 100 μV/K in size, so the carriers' own conduction of heat would leave a poor thermoelectric.", "The remaining notes are on the crystal's structure and ground state.", "In r²SCAN, a gap as narrow as this crystal's is often half the real one, or less."]}, "run_times": {"this_property": ["r²SCAN+SOC single point with band energies, 4 runs (4 atoms, 280 k-points): from 6 s (bands at 100 k-points) to 12 s (bands at 224 k-points) on 16 vCPUs (AMD EPYC), summing to 38 s.", "r²SCAN+SOC single point with band energies, 2 runs (4 atoms, 280 k-points): 20 s (bands at 28 k-points) and 32 s (bands at 52 k-points) on 4 vCPUs (Intel Xeon).", "Gaussian-process model of a hybrid's correction to the bands, 3 runs: 1 to 2 s each on 4 vCPUs (AMD EPYC), summing to 4 s.", "HSE06+SOC single point with band energies, 2 runs (4 atoms, 108 k-points, light settings): 22 s (bands at 27 k-points) and 22 s (bands at 20 k-points) on 16 vCPUs (AMD EPYC).", "BoltzTraP2, band interpolation and Boltzmann transport (4 atoms, 5 bands, 590 irreducible k-points): 10 s on 4 vCPUs (AMD EPYC).", "BoltzTraP2, band interpolation and search for valleys (4 atoms, 5 bands, 590 irreducible k-points): 7 s on 4 vCPUs (AMD EPYC).", "Together these used 27 vCPU-minutes."]}}